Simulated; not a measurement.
{"formula": "La5In2Si2", "space_group": "Cmce", "property": "altermagnetism and spin splitting", "method": {"name": "r²SCAN", "program": "dft", "known_error": "Its classing of a given order agreed with a second analysis for all 137 antiferromagnets in our tests, so it is as sure as the calculated order and structure."}, "notes": ["The remaining notes are on the crystal's structure and ground state.", "r²SCAN can give a metal moments that are too large, or that the real one lacks, and can choose the wrong order."], "values": {"is_altermagnet": false, "largest_spin_moment_within_a_sphere_μB": 0.3, "best_other_order_less_best_altermagnet_meV_per_magnetic_atom": -26}, "structure": {"cell": {"a": 16.592, "b": 8.081, "c": 8.176}, "sites": [["La", "4a", 0, 0, 0], ["La", "16g", 0.1276, 0.191, 0.3188], ["In", "8d", 0.2203, 0, 0], ["Si", "8f", 0, 0.1056, 0.6092]], "relaxed_in": "r²SCAN", "starting_structure": "a calculated one from the Alexandria database"}, "ground_state": {"method": "r²SCAN", "program": "dft", "energy_above_hull_meV_per_atom": 56, "magnetic_order": "antiferromagnetic"}, "notes_on_the_results": {"notes": ["In the calculated order, spins are parallel out to 8.18 Å, and opposed in all of the La1–La1 pairs at 9.23 Å and in all at 9.25 Å. An element's sites are numbered as they come in the structure. The real crystal's pattern can be another.", "It isn't an altermagnet, since a translation takes one spin's atoms to the other's, which makes the two spins' bands the same at every k-point. Of the orders that were searched, the best altermagnet lies 26 meV per magnetic atom higher. That compares the best order of each sort on the structure and k-points of the search's rougher runs, and so leaves out what each gains by relaxing."]}}